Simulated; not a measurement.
{"formula": "Mg2(SO3)(SO4)", "space_group": "P-1", "property": "elastic stiffness", "method": {"name": "r²SCAN, from the stresses under strains of about 1% with the atoms relaxed, at 0 K", "program": "dft", "known_error": "In our tests of r²SCAN on semiconductors and insulators without moments, the bulk modulus was typically 6% from the measured one (167 crystals), and the shear modulus 4%, mostly too high (57)."}, "notes": ["The constants are the independent ones, in Voigt's notation, with x along a and y in the plane of a and b.", "The first three moduli are a polycrystal's, as Hill's means of Reuss's and Voigt's bounds, and they give the sound speeds and the Debye temperature. The hydrostatic bulk modulus is a single crystal's, in the limit of zero pressure. The minimum conductivity is Cahill's estimate of what vibrations alone would carry in the same solid fully disordered, at high temperature, and isn't the crystal's.", "An elastically stable crystal can still have unstable vibrations.", "The remaining notes are on the crystal's structure and ground state.", "The gap in r²SCAN is typically 20 to 30% too narrow, by our tests."], "caution": "Some of these results are doubtful; see the notes after them.", "structure": {"cell": {"a": 5.716, "b": 5.806, "c": 9.265, "alpha": 71.92, "beta": 75.38, "gamma": 85.49}, "sites": [["Mg", "2i", 0.0934, 0.225, 0.0274], ["Mg", "2i", 0.2569, 0.1414, 0.4999], ["S", "2i", 0.0055, 0.5496, 0.6894], ["S", "2i", 0.4729, 0.034, 0.8039], ["O", "2i", 0.036, 0.5242, 0.8509], ["O", "2i", 0.0678, 0.8051, 0.5897], ["O", "2i", 0.1693, 0.376, 0.6302], ["O", "2i", 0.2054, 0.9779, 0.902], ["O", "2i", 0.2446, 0.4818, 0.3096], ["O", "2i", 0.3783, 0.1673, 0.1156], ["O", "2i", 0.4742, 0.9777, 0.6498]], "relaxed_in": "r²SCAN", "starting_structure": "a calculated one from the Alexandria database"}, "values": {"bulk_modulus_GPa": 69.7, "shear_modulus_GPa": 30.5, "young_modulus_GPa": 79.9, "poisson_ratio": 0.31, "elastically_stable": true, "elastic_constants_GPa": {"C11": 90.3, "C12": 59.0, "C13": 54.4, "C22": 102, "C23": 61.2, "C33": 158, "C44": 49.1, "C55": 41.3, "C66": 32.2, "C14": -10.1, "C15": 7.9, "C16": -21.3, "C24": 5.0, "C25": -0.3, "C26": -19.9, "C34": 25.3, "C35": 19.9, "C36": -10.7, "C45": -14.7, "C46": -0.3, "C56": -3.5}, "density_g_per_cm3": 2.64, "hydrostatic_bulk_modulus_GPa": 61.7, "bulk_modulus_bounds_GPa": [61.7, 77.7], "shear_modulus_bounds_GPa": [24.8, 36.2], "universal_anisotropy_index": 2.6, "bulk_over_shear_modulus": 2.28, "young_moduli_along_x_y_z_GPa": [43.3, 54.4, 80.1], "linear_compressibilities_along_x_y_z_per_TPa": [8.54, 5.36, 2.32], "longitudinal_sound_speed_km_per_s": 6.47, "transverse_sound_speed_km_per_s": 3.4, "mean_sound_speed_km_per_s": 3.8, "debye_temperature_K": 483, "minimum_lattice_thermal_conductivity_W_per_m_K": 1.3}, "ground_state": {"method": "r²SCAN", "program": "dft", "energy_above_hull_meV_per_atom": 104, "magnetic_order": "none"}, "notes_on_the_results": {"notes": ["The crystal is so anisotropic that its polycrystal's shear modulus, and what follows from that, is only a rough guide."]}, "run_times": {"this_property": ["r²SCAN relaxation in a fixed cell for the elastic constants, 13 runs (22 atoms, 75 k-points): from 14 s (5 steps) to 30 s (8 steps) on 16 vCPUs, summing to 5.2 min."]}}